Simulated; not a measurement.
{"formula": "Zn2CoCl6", "space_group": "C2/c", "property": "refractive index and optical absorption", "method": {"name": "r²SCAN+U+rVV10 by independent particles, moved to HSE06's gap, without excitons, local fields, phonons or spin–orbit coupling", "program": "dft", "known_error": "We have no test on magnets, and in our tests on 54 other crystals with direct gaps over 1.2 eV, it missed the refractive index measured below the gap by 3% on average."}, "notes": ["In a magnet one shift for all transitions is crude, and those within an ion's own shell, which colour many such crystals, are missing.", "The onsets share the error of HSE06's gap. In our tests on 44 magnetic insulators of 3d metals, HSE06 missed the measured gap, mostly an edge of absorption, by 0.7 eV on average, and was usually too wide.", "Coordinates of k are in the reciprocal axes of the conventional cell.", "The remaining notes are on the crystal's structure and ground state.", "In our tests on five chlorides and bromides, the gap in r²SCAN with a U was up to 1.5 eV too narrow.", "r²SCAN+U+rVV10 can choose the wrong magnetic order, or give one to a crystal that really has none."], "caution": "The crystal's structure or ground state is in some doubt; see the notes after the results.", "structure": {"cell": {"a": 12.851, "b": 12.411, "c": 6.042, "beta": 113.61}, "sites": [["Zn", "8f", 0.1992, 0.0846, 0.335], ["Co", "4e", 0, 0.3208, 0.25], ["Cl", "8f", 0.1134, 0.4125, 0.5907], ["Cl", "8f", 0.1195, 0.233, 0.1143], ["Cl", "8f", 0.1397, 0.0764, 0.6393]], "relaxed_in": "r²SCAN+U+rVV10 (U = 2.3 eV on Co)", "starting_structure": "a calculated one from the Alexandria database"}, "values": {"refractive_index_at_long_wavelengths": 1.75, "electronic_permittivity": 3.05, "refractive_index_at_589_nm": 1.77, "refractive_index_at_589_nm_by_polarisation": {"at 36° from c": 1.76, "along b": 1.77, "at 13° from a": 1.79}, "birefringence_at_long_wavelengths": 0.024, "birefringence_at_589_nm": 0.025, "abbe_number": 39, "onset_of_direct_absorption_at_1_per_μm_eV": 4.74, "onset_above_band_gap_eV": 0.0, "onset_of_direct_absorption_at_10_per_μm_eV": 4.79, "direct_absorption_at_589_nm_per_μm": 0, "efficiency_of_an_ideal_solar_cell_0.5_μm_thick_by_direct_absorption_percent": 0.0}, "ground_state": {"method": "r²SCAN+U+rVV10", "program": "dft", "energy_above_hull_meV_per_atom": 39, "magnetic_order": "antiferromagnetic"}, "notes_on_the_results": {"notes": ["Every transition is moved up by 1.08 eV, which makes the least direct gap 4.74 eV, as in HSE06. That is also its band gap, to within 0.02 eV.", "The transition across r²SCAN+U+rVV10's least direct gap, at a point near k = (0.3, 0, −0.08), is weak: its Kane energy 2|p|²/m is 0.17 eV, as a mean over polarisations. The first transition at that point whose mean Kane energy is 1 eV or more lies 1.39 eV higher. But absorption is strong just above that gap, so the transition across the least direct gap doesn't describe the edge.", "Some polarisation reaches 1 per μm at 4.74 eV, and at 4.89 eV all of them do, a spread of 0.15 eV. The first polarisation lies nearly perpendicular to the bc plane and the last along b, 90° apart.", "Up to 12 eV, the mean ε₂, smoothed by 0.1 eV, has a peak of 4.8 at 10.2 eV.", "The remaining notes are on the crystal's structure and ground state.", "The crystal's relaxation moved far from the starting structure."]}, "run_times": {"this_property": ["HSE06 single point with band energies (18 atoms, 12 k-points, bands at 6 k-points, spin-polarised): 1.8 min on 16 vCPUs (Intel Xeon).", "r²SCAN+U+rVV10 single point with independent-particle optics (18 atoms, 90 k-points, 174 bands, k·p interpolation between the k-points, spin-polarised): 3.8 min on 16 vCPUs (Intel Xeon).", "r²SCAN+U+rVV10 single point with independent-particle optics (18 atoms, 90 k-points, 1 k-point for the optics, 51 empty bands, spin-polarised): 2.2 min on 16 vCPUs (Intel Xeon).", "Together these used 2.1 vCPU-hours."]}}